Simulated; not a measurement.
{"formula": "C8H10Br2Cl4N6O2Pd", "space_group": "P-1", "property": "orbital make-up of the electronic states", "method": {"name": "r²SCAN+rVV10, with Löwdin's projections of the states", "program": "our DFT code", "known_error": "In our tests on 61 crystals, our DFT code and VASP agreed within 0.05 eV on a centre and 1 point on a share nine times in ten, but another choice of orbitals often changes a share by 10 to 60% of itself, and typically moves a centre by 0.1 eV, or by 0.3 for an early metal's d and 0.7 for a metal's p."}, "notes": ["Our DFT code projects the states on free atoms' orbitals, made orthogonal by Löwdin's method, and our own script averages over energy, so counts and shares are approximate.", "A shell's centre is the mean energy of the middle 80% of its filled states, over all its element's atoms, and its marks are the means around their 10% and 90% points. Its count includes its share of the bonds, so a formally empty shell has one too.", "What a shell has below the lowest energy that is counted, as in the 2s bands of N, O and F, is left out, so its count can be short.", "Energies are from the valence-band top, and states are counted down to −12 eV. A shell may have gaps between its marks, so its centre is a mean and needn't be a level. Weight in a distant band can pull a mark far out, and the centre too.", "The shares of the highest filled and the lowest empty state are means over any states that are degenerate with them. Those within 0.3 eV can differ, since a flatter band nearby can outweigh that state.", "The rest of the states lies in shells that aren't named, such as most elements' outer s, or in no orbital, as between the atoms. Most metals' empty p shells aren't projected on, so their neighbours' counts and shares take in part of that weight.", "These states are calculated without spin–orbit coupling, which would split Br 4p.", "The remaining notes are on the crystal's structure and ground state.", "In a crystal of molecules, the gap in r²SCAN+rVV10 was typically 35 to 45% narrower than by G₀W₀ in our tests."], "values": {"filled_shells": {"Pd 4d": {"electrons_per_atom": 8.8, "centre_eV": -1.37, "lower_mark_eV": -4.0, "upper_mark_eV": -0.1}, "C 2p": {"electrons_per_atom": 2.1, "centre_eV": -6.15, "lower_mark_eV": -9.6, "upper_mark_eV": -2.2}, "O 2p": {"electrons_per_atom": 4.6, "centre_eV": -3.39, "lower_mark_eV": -6.5, "upper_mark_eV": -1.3}, "N 2p": {"electrons_per_atom": 3.4, "centre_eV": -6.13, "lower_mark_eV": -9.7, "upper_mark_eV": -1.6}, "H 1s": {"electrons_per_atom": 0.5, "centre_eV": -7.65, "lower_mark_eV": -9.7, "upper_mark_eV": -5.0}, "Br 4p": {"electrons_per_atom": 4.9, "centre_eV": -2.74, "lower_mark_eV": -5.7, "upper_mark_eV": -0.9}, "Cl 3p": {"electrons_per_atom": 5.5, "centre_eV": -2.14, "lower_mark_eV": -4.0, "upper_mark_eV": -0.5}}, "shares_within_0.3_eV_of_the_valence_band_top_percent": {"Pd 4d": 57, "Cl 3p": 28, "Br 4p": 4, "C 2p": 3, "N 2p": 3, "O 2p": 1, "the rest": 3}, "shares_within_0.3_eV_of_the_conduction_band_bottom_percent": {"Cl 3p": 47, "Pd 4d": 44, "C 2p": 2, "the rest": 6}, "shares_of_the_highest_filled_state_percent": {"Pd 4d": 47, "Cl 3p": 40, "Br 4p": 4, "C 2p": 4, "N 2p": 3, "O 2p": 1, "the rest": 1}, "shares_of_the_lowest_empty_state_percent": {"Cl 3p": 47, "Pd 4d": 44, "C 2p": 2, "N 2p": 1, "the rest": 6}}, "structure": {"cell": {"a": 6.428, "b": 8.611, "c": 9.075, "alpha": 70.93, "beta": 71.42, "gamma": 70.11}, "sites": [["Pd", "1a", 0, 0, 0], ["C", "2i", 0.2457, 0.0559, 0.3965], ["C", "2i", 0.2484, 0.3365, 0.2168], ["C", "2i", 0.266, 0.3919, 0.3423], ["C", "2i", 0.2689, 0.2802, 0.4881], ["O", "2i", 0.2412, 0.9102, 0.4184], ["N", "2i", 0.2366, 0.4335, 0.0722], ["N", "2i", 0.2437, 0.1725, 0.2501], ["N", "2i", 0.2559, 0.1201, 0.5139], ["H", "2i", 0.2312, 0.3822, 0.9876], ["H", "2i", 0.2396, 0.1282, 0.1597], ["H", "2i", 0.2467, 0.0394, 0.6262], ["H", "2i", 0.2389, 0.5576, 0.0411], ["H", "2i", 0.2827, 0.3121, 0.5899], ["Br", "2i", 0.2932, 0.6119, 0.3072], ["Cl", "2i", 0.21, 0.8141, 0.8387], ["Cl", "2i", 0.2697, 0.154, 0.8872]], "relaxed_in": "r²SCAN+rVV10", "starting_structure": "a measured one from the Crystallography Open Database"}, "ground_state": {"method": "r²SCAN+rVV10", "program": "our DFT code", "energy_above_hull_meV_per_atom": 129, "magnetic_order": "none"}, "run_times": {"this_property": ["Our DFT code, r²SCAN+rVV10 single point with density of states (33 atoms, 60 k-points, 490-point k-mesh for the density of states): 1.7 min on 16 vCPUs (Intel Xeon)."]}}